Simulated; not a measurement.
{"formula": "Fe4RuRh15", "space_group": "P4/mmm", "property": "Mössbauer parameters", "of": {"nucleus": "99Ru"}, "method": {"name": "r²SCAN", "program": "dft", "known_error": "In our tests its isomer shifts missed 11 measured ones by 0.06 mm/s on average, of a range of 1.9."}, "notes": ["The parameters are for atoms at rest. Velocities are for the γ ray of 89.4 keV. The coupling is eQVzz, for the excited level's tabulated quadrupole moment Q of +231 mb (Stone, IAEA, INDC(NDS)-0833, 2021).", "The hyperfine field rests on the calculated magnetic order, leaves out its orbital and dipolar parts, which can be as large, and isn't given as a value. In our tests on two oxides, with parallel spins, it was 0.9 and 2.9 times the measured one.", "The isomer shift is against Ru metal, from the density at the nucleus by a straight line that is fitted to the measured shifts of 11 sites. Four of those are complex ions, which we calculated in salts of our own choice. We haven't compared this nucleus's calculated couplings with measured ones.", "The gradients are those of the magnetic state, whose order, uneven filling of the orbitals or slight distortion can give a site a gradient or an asymmetry that the structure's symmetry forbids.", "The remaining notes are on the crystal's structure and ground state.", "r²SCAN puts the magnetic metals Cr, Fe and Co too low in energy beside many of their compounds, so one that has been made can seem unstable, most of all where that element is among its competing phases.", "r²SCAN can give a metal moments that are too large, or that the real one lacks, and can choose the wrong order."], "caution": "Some of these results are doubtful; see the notes after them.", "structure": {"cell": {"a": 3.782, "c": 18.892}, "sites": [["Fe", "2g", 0, 0, 0.2029], ["Fe", "2g", 0, 0, 0.4002], ["Ru", "1a", 0, 0, 0], ["Rh", "1c", 0.5, 0.5, 0], ["Rh", "2e", 0, 0.5, 0.5], ["Rh", "2h", 0.5, 0.5, 0.2003], ["Rh", "2h", 0.5, 0.5, 0.4], ["Rh", "4i", 0, 0.5, 0.0998], ["Rh", "4i", 0, 0.5, 0.3003]], "relaxed_in": "r²SCAN", "starting_structure": "a calculated one from the Alexandria database"}, "values": {"sites": {"Ru": {"isomer_shift_mm_per_s": -0.08, "quadrupole_coupling_mm_per_s": -0.04, "contact_hyperfine_field_T": null}}}, "ground_state": {"method": "r²SCAN", "program": "dft", "energy_above_hull_meV_per_atom": 19, "magnetic_order": "antiferromagnetic"}, "notes_on_the_results": {"notes": ["At Ru, a coarser mesh of k-points changes the quadrupole coupling by 0.02 mm/s.", "So its gradient, in 10²¹ V/m², isn't given as a value: Vzz = −0.54 along c and η = 0.", "At Ru the calculation gives a contact hyperfine field of zero.", "By Löwdin's projections, Ru's d orbitals hold 7.18 electrons, and dxy + dx²−y² − (dxz + dyz)/2 − dz² is +0.01, with z along the axis of Vzz. These counts move charge from anions to cations, so they compare only between sites with like neighbours, and to about 0.03 electron. A positive imbalance makes Vzz more positive, but uneven p orbitals, which aren't counted, often outweigh it."]}, "run_times": {"this_property": ["r²SCAN single point with electric field gradients, 2 runs (40 atoms, spin-polarised): 2.2 min (128 k-points) and 3.5 min (196 k-points) on 16 vCPUs (Intel Xeon).", "r²SCAN single point (40 atoms, 392 k-points, spin-polarised): 9.1 min on 16 vCPUs (Intel Xeon).", "Together these used 4.0 vCPU-hours."]}}